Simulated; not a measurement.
{"formula": "LiSiF5", "space_group": "C2/c", "property": "orbital make-up of the electronic states", "method": {"name": "r²SCAN, with Löwdin's projections of the states", "program": "our DFT code", "known_error": "In our tests on 61 crystals, our DFT code and VASP agreed within 0.05 eV on a centre and 1 point on a share nine times in ten, but another choice of orbitals often changes a share by 10 to 60% of itself, and typically moves a centre by 0.1 eV, or by 0.3 for an early metal's d and 0.7 for a metal's p."}, "notes": ["Our DFT code projects the states on free atoms' orbitals, made orthogonal by Löwdin's method, and our own script averages over energy, so counts and shares are approximate.", "A shell's centre is the mean energy of the middle 80% of its filled states, over all its element's atoms, and its marks are the means around their 10% and 90% points. Its count includes its share of the bonds, so a formally empty shell has one too.", "What a shell has below the lowest energy that is counted, as in the 2s bands of N, O and F, is left out, so its count can be short.", "Energies are from the valence-band top, and states are counted down to −12 eV. A shell may have gaps between its marks, so its centre is a mean and needn't be a level. Weight in a distant band can pull a mark far out, and the centre too.", "The shares of the highest filled and the lowest empty state are means over any states that are degenerate with them. Those within 0.3 eV can differ, since a flatter band nearby can outweigh that state.", "The remaining notes are on the crystal's structure and ground state.", "The gap of a halide in r²SCAN is typically 25 to 35% too narrow, by our tests."], "caution": "Some of these results are doubtful; see the notes after them.", "structure": {"cell": {"a": 6.568, "b": 8.472, "c": 6.81, "beta": 112.83}, "sites": [["Li", "4e", 0, 0.326, 0.25], ["Si", "4a", 0, 0, 0], ["F", "4e", 0, 0.9361, 0.25], ["F", "8f", 0.0887, 0.1769, 0.098], ["F", "8f", 0.2404, 0.4397, 0.427]], "relaxed_in": "r²SCAN", "starting_structure": "a calculated one from the Alexandria database"}, "values": {"filled_shells": {"Si 3p": {"electrons_per_atom": 0.6, "centre_eV": -4.63, "lower_mark_eV": -6.8, "upper_mark_eV": -2.6}, "F 2p": {"electrons_per_atom": 5.7, "centre_eV": -2.22, "lower_mark_eV": -5.0, "upper_mark_eV": -0.6}}, "shares_within_0.3_eV_of_the_valence_band_top_percent": {"F 2p": 100}, "shares_within_0.3_eV_of_the_conduction_band_bottom_percent": {"F 2p": 3, "Si 3p": 1, "the rest": 96}, "shares_of_the_highest_filled_state_percent": {"F 2p": 100}, "shares_of_the_lowest_empty_state_percent": {"F 2p": 2, "the rest": 98}}, "ground_state": {"method": "r²SCAN", "program": "our DFT code", "energy_above_hull_meV_per_atom": 39, "magnetic_order": "none"}, "notes_on_the_results": {"notes": ["The rest of the states lies in shells that aren't named, such as most elements' outer s, or in no orbital, as between the atoms. At the conduction-band bottom it is so large that the named shells are a poor description. Most metals' empty p shells aren't projected on, so their neighbours' counts and shares take in part of that weight."]}, "run_times": {"this_property": ["Our DFT code, r²SCAN single point with density of states (14 atoms, 100 k-points, 1,089-point k-mesh for the density of states): 30 s on 16 vCPUs (Intel Xeon)."]}}